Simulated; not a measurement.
{"title": "HCl turning OH into H₂O, on bare amorphous InGaZnO₄ (after 1 HCl), with its Cl going to In", "sort": "an anion's removal by an acid", "process": "chemical etching, by neutral molecules or atoms in a vacuum, with no ions, light or solvent", "equation": "*In + *OH + HCl(g) → *In–Cl + H₂O(g)", "notation": "A star marks an atom that is bound to the rest of the solid, a dot a dangling bond, and (g) one molecule or atom in the gas. A cation is written with every halogen that touches it, shared ones included, and without its other anions, so that isn't its valence.", "surface": "bare amorphous InGaZnO₄. The surface had already been through *In + *O + HCl(g) → *In–Cl + *O–H. Each earlier step gave the lowest such product that a search found, whatever its barrier.", "molecules": ["HCl, hydrogen chloride"], "series": [{"series": "A molecule parts over two of the surface's atoms (the etchant: HCl; the proton's relay: none; the earlier steps: 1 × HCl on one anion; the atoms to which its halves are drawn: a cation and OH)", "what_changes": "the surface and its site", "here": "bare amorphous InGaZnO₄; In and OH"}, {"series": "A molecule parts over two of the surface's atoms (the etchant: HX; the proton's relay: none; the surface: bare amorphous InGaZnO₄; the earlier steps: 1 × HX on one O; the atoms to which its halves are drawn: In and OH)", "what_changes": "the halogen X", "here": "Cl"}], "method": {"slab": "The slab was cut from a glass that the learned potential PET-MAD-S 1.6 quenched from the melt, and that r²SCAN+rVV10 relaxed to zero stress. Its lower part is held, and carries three split water molecules. That potential placed the water, and annealed the slab, and r²SCAN+rVV10 then chose among several forms. For this record DFT relaxed all but the 49 held atoms of the slab's 95 (Ga₁₂In₁₂Zn₁₂H₇O₅₁Cl), in a periodic cell of 10.83 by 10.76 Å at 88° (1.16 nm²) that is 27.5 Å high.", "dft": "Plane-wave PAW DFT, with a cutoff of 540 eV (around which the plane waves fade out), the Γ point alone, Gaussian smearing of 0.01 eV and a dipole correction. Each gas is one molecule in a box, at the same cutoff. Structures were converged on r²SCAN+rVV10's own forces, to 0.03 eV/Å unless a doubt says otherwise, by our optimiser, in which a learned potential only chooses the next point. Each energy is then a single point with a search for lower electronic states, magnetic ones included. The values in HSE06-D3(BJ), rev-vdW-DF2, RPBE and ωB97M-V are such single points on r²SCAN+rVV10's structures, and not those methods' own minima or saddles. RPBE has no dispersion term, so can put a state that dispersion binds, as it does a large adsorbed molecule, far too high.", "search": "Paths were searched with the potential PET-MAD (PET-MAD-S 1.6, learned from r²SCAN without spin), with D3(BJ) added. From 1 choice of reacting atoms it relaxed 122 poses with the bonds half made, tried to climb from 5 of them to saddles, and drove the bonds from 10 other starts, and found 14 paths, repeats included. 4 of the lowest paths were then tried in DFT. The record gives one that runs downhill from the gas if there is one, and otherwise the lowest, preferring those without side reactions. Each saddle has a negative curvature in DFT, and was followed down on both sides. A lower path, or another reaction altogether, may exist. Any barrier between the gas and the path's start wasn't searched for in DFT. Beside those counts, a second search from 20 new starts, with another learned potential, offered DFT one further path. The lowest product was also sought by a second search, from new starts.", "zero_point_terms": "They are harmonic, from the vibrations of 13 atoms at and around the reacting bonds, with all the others held.", "warnings": "The optimiser's points go through the program's interface for dynamics, which can warn of a trajectory's energy whenever the search jumps to an unrelated structure. A real change of electronic state at a given structure shows against its single point, and is then listed as a doubt."}, "known_errors": ["This sort of step hasn't been checked against measurements. Where 17 saddles from the same search were set against experiments, mostly for small molecules on silicon and metals, r²SCAN+rVV10's energy from the gas was off by 0.38 eV on average (70% of their mean size), and too low in 16.", "In a random 44 steps with a whole barrier, a harder search from another seed moved that by a mean 0.04 eV (3%), and lowered no highest saddle by over 0.05 eV, but in two it found only a barrier 0.3 or 0.5 eV (5 or 48%) higher. Of eight with a partial or stray path, it lowered one by 1.05 eV (75% of those barriers' mean). Of 11 with no barrier, it gave a saddle in one. ", "Energies are electronic ones, extrapolated to no smearing, with no zero-point, thermal or entropy terms and no spin–orbit coupling. They hold for this slab and coverage, and the slab's size wasn't varied for this case.", "A surface that earlier steps prepared may not be in its lowest form. "], "doubts": ["This is one patch of 1.2 nm² of one glass, whose sites differ from each other and from other patches'.", "Some of these results are doubtful; see the notes after them."], "reacting_bonds": {"mechanism_searched": "The molecule's Cl goes to In. Its H goes to OH, which leaves as H₂O.", "site_and_mechanism": "over two bonded atoms", "bonds_to_form": ["In63–Cl96", "O82–H97"], "bonds_to_break": ["Cl96–H97"], "bonds_free_to_break_or_stay": ["O82–In63", "O82–Ga84"]}, "outcome": "One saddle was found on the path. The step's largest rise is from the path's end to the products apart. No H₂O forms on this path, since its O passes an old proton on as it takes the new one, so the path only splits the acid. Once what leaves is taken away, Cl96 moves by 3.3 Å and bonds to Ga84. No path with both motions was calculated, and one may rise higher.", "values": [{"quantity": "barrier, on a path that forms no H₂O", "definition": "The energy of the saddle less that of the path's start.", "eV": {"r²SCAN+rVV10": 0.4, "HSE06-D3(BJ)": 0.42, "rev-vdW-DF2": 0.37, "RPBE": 0.34, "ωB97M-V": 0.51}, "agreement": "The slab's 4 methods with dispersion span 0.14 eV, or 35% of r²SCAN+rVV10's value.", "zero_point_term_to_add_eV": {"r²SCAN+rVV10": -0.06}}, {"quantity": "saddle's energy from the gas, on a path that forms no H₂O", "definition": "The energy of the saddle less that of the reactants apart. It's negative where the saddle lies below the gas's level.", "eV": {"r²SCAN+rVV10": -0.29, "HSE06-D3(BJ)": -0.21, "rev-vdW-DF2": -0.23, "RPBE": 0.18, "ωB97M-V": -0.06}, "agreement": "The slab's 4 methods with dispersion agree on the sign, and span 0.23 eV, or 79% of r²SCAN+rVV10's value. RPBE, without dispersion, has the opposite sign to r²SCAN+rVV10.", "zero_point_term_to_add_eV": {"r²SCAN+rVV10": -0.02}}, {"quantity": "reverse barrier, with further reactions", "definition": "The energy of the saddle less that of the path's end. It isn't that of the equation as written, since other bonds have changed too (in the path's end, O74–H95 formed, and O82–H95 parted).", "eV": {"r²SCAN+rVV10": 1.15, "HSE06-D3(BJ)": 1.27, "rev-vdW-DF2": 1.1, "RPBE": 1.27, "ωB97M-V": 1.44}, "agreement": "The slab's 4 methods with dispersion span 0.34 eV, or 30% of r²SCAN+rVV10's value.", "zero_point_term_to_add_eV": {"r²SCAN+rVV10": -0.15}}, {"quantity": "largest rise, with further reactions", "definition": "Each method's own largest rise from one state to a later one, between the reactants and the products, among the states that it calculated. In r²SCAN+rVV10 it's from the path's end to the products apart. It isn't that of the equation as written, since other bonds have changed too (in the path's end, O74–H95 formed, and O82–H95 parted).", "eV": {"r²SCAN+rVV10": 1.26, "HSE06-D3(BJ)": 1.2, "rev-vdW-DF2": 1.14, "RPBE": 0.84, "ωB97M-V": 1.33}, "agreement": "The slab's 4 methods with dispersion span 0.19 eV, or 15% of r²SCAN+rVV10's value.", "zero_point_term_to_add_eV": {"r²SCAN+rVV10": -0.09}}, {"quantity": "adsorption energy", "definition": "The energy of the path's start less that of the reactants apart. It's negative where the gas binds, before it reacts. Only places near the reacting sites were searched.", "eV": {"r²SCAN+rVV10": -0.69, "HSE06-D3(BJ)": -0.63, "rev-vdW-DF2": -0.59, "RPBE": -0.17, "ωB97M-V": -0.58}, "agreement": "The slab's 4 methods with dispersion agree on the sign, and span 0.11 eV, or 16% of r²SCAN+rVV10's value. RPBE, without dispersion, has the same sign as r²SCAN+rVV10.", "zero_point_term_to_add_eV": {"r²SCAN+rVV10": 0.04}}, {"quantity": "reaction energy", "definition": "The energy of the products apart less that of the reactants apart. It's negative where the step releases energy. The surface after was relaxed from this path's end, and may not be in its lowest form.", "eV": {"r²SCAN+rVV10": -0.18, "HSE06-D3(BJ)": -0.28, "rev-vdW-DF2": -0.18, "RPBE": -0.25, "ωB97M-V": -0.17}, "agreement": "The slab's 4 methods with dispersion agree on the sign, and span 0.11 eV, or 61% of r²SCAN+rVV10's value. RPBE, without dispersion, has the same sign as r²SCAN+rVV10.", "zero_point_term_to_add_eV": {"r²SCAN+rVV10": 0.04}}, {"quantity": "reaction energy before anything leaves, with further reactions", "definition": "The energy of the path's end less that of the reactants apart. It isn't that of the equation as written, since other bonds have changed too (in the path's end, O74–H95 formed, and O82–H95 parted).", "eV": {"r²SCAN+rVV10": -1.44, "HSE06-D3(BJ)": -1.48, "rev-vdW-DF2": -1.32, "RPBE": -1.09, "ωB97M-V": -1.5}, "agreement": "The slab's 4 methods with dispersion agree on the sign, and span 0.18 eV, or 12% of r²SCAN+rVV10's value. RPBE, without dispersion, has the same sign as r²SCAN+rVV10.", "zero_point_term_to_add_eV": {"r²SCAN+rVV10": 0.13}}, {"quantity": "desorption energy of what leaves, with further reactions", "definition": "The energy of the products apart less that of the path's end. It includes the surface's relaxation afterwards, and no barrier to it was searched for. It isn't that of the equation as written, since other bonds have changed too (in the path's end, O74–H95 formed, and O82–H95 parted).", "eV": {"r²SCAN+rVV10": 1.26, "HSE06-D3(BJ)": 1.2, "rev-vdW-DF2": 1.14, "RPBE": 0.84, "ωB97M-V": 1.33}, "agreement": "The slab's 4 methods with dispersion agree on the sign, and span 0.19 eV, or 15% of r²SCAN+rVV10's value. RPBE, without dispersion, has the same sign as r²SCAN+rVV10.", "zero_point_term_to_add_eV": {"r²SCAN+rVV10": -0.09}}], "notes": ["A separate search over sites and conformers found no product of this equation alone that lies more than 0.05 eV below this path's."], "states": {"about": "All of these are r²SCAN+rVV10's, unless a key names another method. An atom's number is its place in the cell, and a bonded neighbour is any atom within about 1.3 times the sum of the covalent radii, which at a saddle can be a mere contact. Energies count from the surface before the step, with any arriving gas far away. An imaginary wavenumber is from DFT's curvature along a direction that the optimiser's model gave, so its size is a lower limit. Stiff vibrations are the harmonic ones above 1300 cm⁻¹, of the atoms around the reacting bonds alone. A slab's gap and edges are those of the whole thin slab at its k-points, surface states and underside included, so they aren't the material's own. Where a molecule has no bound empty level, its LUMO is a state of its box. The dipole is the whole cell's, and is positive where its positive end is on top.", "in_order": [{"state": "the surface before the step", "is": "a minimum", "lengths_Å": {"O82–In63": 2.13, "O82–Ga84": 1.9}, "stiff_vibrations_per_cm": [3451], "bonded_neighbours_Å": {"In63": "O76 1.96, O68 2.01, O82 2.13, O72 2.21", "O82": "H95 0.98, Ga84 1.90, In63 2.13", "Ga84": "O69 1.81, O72 1.84, O79 1.89, O82 1.90"}, "bader_charges_e": {"In63": 1.86, "O82": -1.24, "Ga84": 1.93}, "gap_eV": {"r²SCAN+rVV10": 1.77, "HSE06-D3(BJ)": 2.92}, "band_edges_from_the_vacuum_eV": {"r²SCAN+rVV10": {"highest_filled": -6.98, "lowest_empty": -5.21}, "HSE06-D3(BJ)": {"highest_filled": -7.83, "lowest_empty": -4.91}}, "dipole_e_Å": -1.12}, {"state": "the arriving gas", "is": "a molecule of HCl", "lengths_Å": {"Cl96–H97": 1.28}, "stiff_vibrations_per_cm": [2974], "bonded_neighbours_Å": {"Cl96": "H97 1.28", "H97": "Cl96 1.28"}, "bader_charges_e": {"Cl96": -0.29, "H97": 0.29}, "homo_lumo_gap_eV": {"r²SCAN+rVV10": 7.77, "HSE06-D3(BJ)": 8.29}}, {"state": "the path's start", "is": "a minimum", "energy_eV": -0.69, "lengths_Å": {"In63–Cl96": 2.75, "O82–H97": 3.47, "Cl96–H97": 1.34, "O82–In63": 2.13, "O82–Ga84": 1.89}, "stiff_vibrations_per_cm": [2147, 3410], "bonded_neighbours_Å": {"In63": "O76 1.97, O68 2.02, O82 2.13, O72 2.31, Cl96 2.75", "O82": "H95 0.98, Ga84 1.89, In63 2.13", "Ga84": "O69 1.82, O72 1.82, O82 1.89, O79 1.90", "Cl96": "H97 1.34, In63 2.75", "H97": "Cl96 1.34"}, "bader_charges_e": {"In63": 1.88, "O82": -1.24, "Ga84": 1.93, "Cl96": -0.39, "H97": 0.39, "sum over the atoms from the gas": -0.01}, "gap_eV": {"r²SCAN+rVV10": 1.87, "HSE06-D3(BJ)": 3.03}, "dipole_e_Å": -1.04}, {"state": "the saddle", "is": "a saddle", "energy_eV": -0.29, "lengths_Å": {"In63–Cl96": 2.65, "O82–H97": 1.37, "Cl96–H97": 1.44, "O82–In63": 2.25, "O82–Ga84": 1.92}, "angles_deg": {"H97–Cl96–In63": 64, "O82–In63–Cl96": 67, "Cl96–H97–O82": 150, "In63–O82–H97": 79, "Ga84–O82–H97": 147}, "imaginary_wavenumber_per_cm": 389, "stiff_vibrations_per_cm": [1349, 1403, 2487], "bonded_neighbours_Å": {"In63": "O76 1.96, O68 2.01, O82 2.25, O72 2.31, Cl96 2.65", "O82": "H95 1.03, Ga84 1.92, In63 2.25", "Ga84": "O69 1.82, O72 1.82, O79 1.89, O82 1.92", "Cl96": "H97 1.44, In63 2.65", "H97": "Cl96 1.44"}, "bader_charges_e": {"In63": 1.86, "O82": -1.27, "Ga84": 1.93, "Cl96": -0.5, "H97": 0.49}, "gap_eV": {"r²SCAN+rVV10": 1.78, "HSE06-D3(BJ)": 2.93}, "dipole_e_Å": -1.18}, {"state": "the path's end", "is": "a minimum", "energy_eV": -1.44, "lengths_Å": {"In63–Cl96": 2.35, "O82–H97": 0.96, "Cl96–H97": 3.49, "O82–In63": 2.18, "O82–Ga84": 1.89}, "stiff_vibrations_per_cm": [3622, 3814], "bonded_neighbours_Å": {"In63": "O76 1.98, O68 2.06, O82 2.18, Cl96 2.35", "O82": "H97 0.96, Ga84 1.89, In63 2.18", "Ga84": "O72 1.78, O69 1.83, O82 1.89, O79 1.94", "Cl96": "In63 2.35", "H97": "O82 0.96"}, "bader_charges_e": {"In63": 1.85, "O82": -1.27, "Ga84": 1.93, "Cl96": -0.62, "H97": 0.61}, "gap_eV": {"r²SCAN+rVV10": 1.74, "HSE06-D3(BJ)": 2.89}, "dipole_e_Å": -1.21, "other_bonds_since_the_reactants": "O74–H95 formed, and In63–O72 and O82–H95 parted"}, {"state": "the surface after the step", "is": "a minimum", "lengths_Å": {"In63–Cl96": 2.49}, "bonded_neighbours_Å": {"In63": "O76 1.96, O68 1.99, O72 2.21, Cl96 2.49", "Ga84": "O69 1.80, O72 1.82, O79 1.88, Cl96 2.29", "Cl96": "Ga84 2.29, In63 2.49"}, "bader_charges_e": {"In63": 1.81, "Ga84": 1.87, "Cl96": -0.56}, "gap_eV": {"r²SCAN+rVV10": 1.76, "HSE06-D3(BJ)": 2.91}, "band_edges_from_the_vacuum_eV": {"r²SCAN+rVV10": {"highest_filled": -6.97, "lowest_empty": -5.21}, "HSE06-D3(BJ)": {"highest_filled": -7.82, "lowest_empty": -4.91}}, "dipole_e_Å": -1.12, "other_bonds_since_the_reactants": "Ga84–Cl96 formed"}, {"state": "the leaving gas", "is": "a molecule of H₂O", "lengths_Å": {"O82–H97": 0.96}, "stiff_vibrations_per_cm": [1642, 3812, 3913], "bonded_neighbours_Å": {"O82": "H95 0.96, H97 0.96", "H97": "O82 0.96"}, "bader_charges_e": {"O82": -1.14, "H97": 0.57}, "homo_lumo_gap_eV": {"r²SCAN+rVV10": 7.22, "HSE06-D3(BJ)": 7.97}}]}, "structures": {"about": "Positions in Å of the reacting groups and the atoms that hold them, with the vacuum along +z. The minima and saddles are r²SCAN+rVV10's. The slab is periodic in its plane, so two bonded atoms may be printed a cell apart.", "the path's start": "In63 2.01 2.92 16.16; O68 1.31 1.45 14.96; O69 -0.36 6.81 16.49; O72 1.28 4.65 14.80; O74 -1.40 2.04 15.49; O76 3.87 3.49 16.40; O79 -1.97 4.98 15.75; O82 0.25 3.66 17.11; Ga84 -0.09 5.10 15.92; H95 -0.42 2.99 16.88; Cl96 2.19 1.04 18.16; H97 1.03 0.39 17.97", "the saddle": "In63 2.05 2.91 16.16; O68 1.28 1.44 15.03; O69 -0.37 6.81 16.50; O72 1.29 4.64 14.83; O74 -1.43 2.05 15.50; O76 3.90 3.55 16.37; O79 -1.99 5.01 15.69; O82 0.06 3.55 16.98; Ga84 -0.11 5.12 15.88; H95 -0.56 2.85 16.53; Cl96 1.69 2.23 18.70; H97 0.62 2.98 18.09", "the path's end": "In63 2.09 2.55 16.57; O68 1.12 1.46 15.10; O69 -0.34 6.81 16.48; O72 1.08 4.56 14.59; O74 -1.60 2.01 15.64; O76 3.72 3.64 16.32; O79 -1.96 4.98 15.82; O82 0.36 3.76 17.11; Ga84 -0.03 5.12 15.87; H95 -0.97 2.30 16.33; Cl96 2.17 1.04 18.37; H97 0.17 3.89 18.05"}, "notes_on_the_results": {"doubts": ["The search met a form of the surface 0.37 eV below the one that it began from, and energies count from the lower. A state that doesn't share that form may be too high by about as much.", "By the path's end, O74–H95 formed, and O82–H95 parted too. The equation doesn't show that, and the energies include it."]}, "run_times": ["search for the lowest product with the learned potential PET-MAD and D3(BJ), 2 runs (95 to 97 atoms): 216 to 304 s each on 16 vCPUs (AMD EPYC).", "r²SCAN+rVV10 relaxation, with the learned potential PET-MAD choosing the steps, 12 runs (93 to 97 atoms): 34 to 129 s each on 16 vCPUs (AMD EPYC, Intel Xeon, Intel Xeon 6975P-C).", "r²SCAN+rVV10 single point, with a search for lower electronic states, 15 runs (93 to 97 atoms): 44 to 151 s each on 16 vCPUs (AMD EPYC, Intel Xeon, Intel Xeon 6975P-C).", "r²SCAN+rVV10 relaxation of a molecule in the DFT code, with the learned potential PET-MAD choosing the steps, 2 runs (2 to 3 atoms): 11 to 15 s each on 8 vCPUs (AMD EPYC).", "r²SCAN+rVV10 single point of a molecule in the DFT code, with a search for lower electronic states, 2 runs (2 to 3 atoms): 14 to 15 s each on 8 vCPUs (AMD EPYC).", "relaxations with the learned potential PET-MAD and D3(BJ), 2 runs (94 to 95 atoms): 126 to 187 s each on 8 vCPUs (AMD EPYC).", "search for the step's paths with the learned potential PET-MAD and D3(BJ) (97 atoms): 1,427 s on 16 vCPUs (AMD EPYC).", "starts for a second search with the learned potential PET-MAD and D3(BJ) (97 atoms): 331 s on 8 vCPUs (AMD EPYC).", "searches for saddles and their ends with a learned potential, and not DFT (97 atoms): 100 s on one shared H100.", "single points on a second search's paths with the learned potential PET-MAD and D3(BJ) (97 atoms): 63 s on 4 vCPUs (AMD EPYC).", "r²SCAN+rVV10 search for saddles and their ends in the DFT code, with the learned potential PET-MAD choosing the steps (97 atoms): 655 s on 16 vCPUs (Intel Xeon).", "first guesses at the step's saddles with the learned potential PET-MAD and D3(BJ) (97 atoms): 306 s on 16 vCPUs (AMD EPYC).", "relaxations with a learned potential, and not DFT (94 atoms): 21 s on one shared H100.", "checks of the proposed structures with the learned potential PET-MAD and D3(BJ) (97 atoms): 23 s on 8 vCPUs (Intel Xeon).", "rev-vdW-DF2 single point of a molecule in the DFT code, with a search for lower electronic states, 2 runs (2 to 3 atoms): 12 s each on 8 vCPUs (AMD EPYC).", "RPBE single point of a molecule in the DFT code, with a search for lower electronic states, 2 runs (2 to 3 atoms): 6 to 7 s each on 8 vCPUs (AMD EPYC).", "HSE06-D3(BJ) single point of a molecule in the DFT code, with a search for lower electronic states, 2 runs (2 to 3 atoms): 11 to 14 s each on 8 vCPUs (AMD EPYC).", "ωB97M-V single point of a molecule in the DFT code, with a search for lower electronic states, 2 runs (2 to 3 atoms): 33 to 35 s each on 8 vCPUs (AMD EPYC).", "rev-vdW-DF2 single point, with a search for lower electronic states (95 atoms): 49 s on 16 vCPUs (Intel Xeon).", "RPBE single point, with a search for lower electronic states (95 atoms): 23 s on 16 vCPUs (AMD EPYC).", "HSE06-D3(BJ) single point, with a search for lower electronic states (95 atoms): 13 s on one H200.", "ωB97M-V single point, with a search for lower electronic states (95 atoms): 22 s on one H200.", "rev-vdW-DF2 single points on 4 structures in the DFT code, with a search for lower electronic states (97 atoms): 140 s on 16 vCPUs (AMD EPYC).", "RPBE single points on 4 structures in the DFT code, with a search for lower electronic states (97 atoms): 111 s on 16 vCPUs (AMD EPYC).", "HSE06-D3(BJ) single points on 4 structures in the DFT code, with a search for lower electronic states (97 atoms): 49 s on one H200.", "ωB97M-V single points on 4 structures in the DFT code, with a search for lower electronic states (97 atoms): 82 s on one H200.", "r²SCAN+rVV10 force constants by finite differences in the DFT code, 5 runs (94 to 97 atoms): 780 to 1,071 s each on 16 vCPUs (AMD EPYC 9755, Intel Xeon 6975P-C).", "r²SCAN+rVV10 force constants by finite differences in the DFT code, 2 runs (2 to 3 atoms): 27 to 49 s each on 8 vCPUs (AMD EPYC)."]}